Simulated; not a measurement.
{"formula": "AlTi4N3", "space_group": "P6_3/mmc", "property": "surface energy and work function", "of": {"face": "(1 0 -1 1)", "terminations": ["N (out of TiN), with N at 0.74 Å, Ti at 0.98 Å, Ti (out of TiN) at 1.15 Å and Ti at 1.47 Å beneath it as cut", "N (out of TiN), with N at 0.58 Å, N at 0.74 Å, Ti at 0.98 Å, Ti (out of TiN) at 1.15 Å and Ti at 1.47 Å beneath it as cut"]}, "method": {"name": "r²SCAN on a slab", "program": "dft", "known_error": "In our r²SCAN tests, work functions were 0.2 eV too low on average and up to 0.7 (37 faces of 16 crystals), and five elements' mean surface energies within 21% of measurement; compounds' are untested."}, "notes": ["The surface stress is rough: in our test on one face of a metal, it went from 0.8 to 1.9 N/m with the mesh and the thickness.", "The cut isn't flat, but goes round some atoms.", "The cut breaks 32.8 Ti–Ti (2.91 to 3.05 Å), 24.2 Ti–N (2.07 to 2.13 Å), 5.7 Al–Al (2.98 Å) and 5.7 Al–Ti (2.82 Å) bonds per nm², for the two new faces together.", "The slab's two sides differ, so its energy and stress are their means, and any pair of numbers is in the order of the terminations.", "The slab is bare and stoichiometric. A learned potential (PET-OMat) chose its cut and starting positions, from which r²SCAN relaxed it, with its middle held. A reconstruction may have been missed, and no other thickness was tried."], "caution": "The crystal's structure or ground state is in some doubt; see the notes after the results.", "values": {"mean_surface_energy_J_per_m2": 2.78, "work_function_eV": [4.47, 4.69], "mean_tensile_surface_stress_averaged_over_directions_N_per_m": 0.3, "outer_atoms_move_out_from_slab_middle_A": [{"N": -0.21}, {"N": -0.22}]}, "structure": {"cell": {"a": 2.98, "c": 23.405}, "sites": [["Al", "2c", "1/3", "2/3", 0.25], ["Ti", "4e", 0, 0, 0.1544], ["Ti", "4f", "1/3", "2/3", 0.0539], ["N", "2a", 0, 0, 0], ["N", "4f", "1/3", "2/3", 0.6052]], "relaxed_in": "r²SCAN", "starting_structure": "a measured one from the Crystallography Open Database", "slab": {"atoms": 64, "thickness_A": 10.3, "surface_cell": {"a": 2.98, "b": 23.59, "gamma": 86.4}}}, "ground_state": {"method": "r²SCAN", "program": "dft", "energy_above_hull_meV_per_atom": 0, "magnetic_order": "none"}, "notes_on_the_results": {"notes": ["Another cut of this face gives 2.82 J/m², as the mean of its two sides.", "The remaining notes are on the crystal's structure and ground state.", "The ground state's bands, in r²SCAN, touch or overlap only slightly, and that functional can close a real gap."]}, "run_times": {"this_property": ["The learned potential PET-OMat, first guess at the structure, which DFT may not use (16 atoms): 11 s on 4 vCPUs (AMD EPYC).", "The learned potential PET-OMat, screening and relaxations of candidate slabs, 5 runs: from 31 s (at most 112 atoms, 1 face) to 2.1 min (at most 112 atoms, 11 faces) on 16 vCPUs, summing to 5.9 min.", "r²SCAN relaxation in a fixed cell, 5 runs (cell with vacuum): from 18 s (16 atoms, 169 k-points, 5 steps) to 19 min (64 atoms, 26 k-points, 9 steps) on 16 vCPUs (AMD EPYC), summing to 49 min.", "r²SCAN single point, 8 runs: from 8 s (16 atoms, 361 k-points, cell with vacuum) to 15 min (64 atoms, 57 k-points, cell with vacuum) on 16 vCPUs, summing to 25 min.", "Together these used 21 vCPU-hours.", "These runs were for 5 cuts of its faces together."]}}